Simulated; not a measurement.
{"formula": "Sr5Al2Bi", "space_group": "I4/mcm", "property": "magnetic moments under pressure", "method": {"name": "r²SCAN, from cells of slightly less and more volume with the shape and atoms relaxed, at 0 K", "program": "dft", "known_error": "In our tests of r²SCAN on three strongly magnetic metals, the net moment's fall with pressure was within 12% of the measured one in two of them, but three times too small in YFe₂, and in 29 crystals whose d ln m/d ln V was 1 or more, another meta-GGA found no magnetic order in half, and typically differed by a factor of two in the rest."}, "notes": ["The values leave out spin–orbit coupling."], "caution": "The crystal's structure or ground state is in some doubt; see the notes after the results.", "structure": {"cell": {"a": 8.696, "c": 15.819}, "sites": [["Sr", "4c", 0, 0, 0], ["Sr", "16l", 0.1752, 0.6752, 0.1411], ["Al", "8h", 0.3924, 0.8924, 0], ["Bi", "4a", 0, 0, 0.25]], "relaxed_in": "r²SCAN", "starting_structure": "a calculated one from the Alexandria database"}, "values": {"log_moment_slope_with_log_volume": -0.02, "hydrostatic_bulk_modulus_GPa": 25.6}, "ground_state": {"method": "r²SCAN", "program": "dft", "energy_above_hull_meV_per_atom": 26, "magnetic_order": "ferromagnetic", "kind_of_order_is_decided_in_this_method": false}, "notes_on_the_results": {"notes": ["With 2% less and more volume (steps of 0.02 in ln V), and the shape and atoms relaxed, in the same magnetic order, the pressure changes by +0.53 and −0.49 GPa, which is a bulk modulus of 25.6 GPa. Each 1% of volume changes a by 0.26% and c by 0.47%.", "The integral of the spin density's size, which is 0.31 μB per atom, changes by 0.00% when squeezed and by −0.07% when stretched, so d ln m/d ln V is −0.02. The net moment changes by +0.003 and −0.005 μB per formula unit.", "The remaining notes are on the crystal's structure and ground state.", "The magnetic order is undecided, since the lowest states are too close to rank with confidence. DFT often gives a metal weak moments that the real one lacks, so this one's may not be real."]}, "run_times": {"this_property": ["r²SCAN relaxation in a fixed cell, 7 runs (16 atoms, 144 k-points, spin-polarised): from 19 s (1 step) to 55 s (4 steps) on 16 vCPUs (AMD EPYC), summing to 4.0 min."]}}